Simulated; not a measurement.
{"formula": "HgMnSe2", "space_group": "R-3m", "property": "electric field gradients and quadrupole couplings", "method": {"name": "r²SCAN+rVV10", "program": "dft", "known_error": "These runs use the DFT code's usual PAW data, as the ground state did."}, "notes": ["The gradients are for atoms at rest. Vzz is the tensor's principal value of largest size. A coupling is the size of eQVzz/h, for the isotope's tabulated quadrupole moment Q (Stone, IAEA, INDC(NDS)-0833, 2021).", "Spin–orbit coupling is left out, which can move the gradients at and beside Hg. In our tests it moved some heavy elements' by next to nothing, and Bi's in Bi₂Se₃ by over half.", "We haven't compared a gradient at Hg with measurement, so the known error doesn't cover it.", "The gradients are those of the magnetic state, whose order, uneven filling of the orbitals or slight distortion can give a site a gradient or an asymmetry that the structure's symmetry forbids. Where it makes a site's atoms differ, the largest is given. An NQR line leaves out the hyperfine field of that order, which would split it.", "The remaining notes are on the crystal's structure and ground state.", "Without a U, r²SCAN+rVV10 can turn an insulating sulfide or selenide with moments into a metal, as r²SCAN did GaV₄S₈ in our tests, though most such metals had no gap in HSE06 either.", "r²SCAN+rVV10 can give a metal moments that are too large, or that the real one lacks, and can choose the wrong order."], "caution": "Some of these results are doubtful; see the notes after them.", "structure": {"cell": {"a": 3.523, "c": 25.727}, "sites": [["Hg", "3a", 0, 0, 0], ["Mn", "3b", 0, 0, 0.5], ["Se", "6c", 0, 0, 0.2216]], "relaxed_in": "r²SCAN+rVV10", "starting_structure": "a calculated one from the Alexandria database"}, "values": {"sites": {"Hg": {"Vzz_1e21_V_per_m2": 0.1, "asymmetry": 0.0, "Vzz_axis": "along c", "isotope": "201Hg", "quadrupole_coupling_size_MHz": 0.926, "highest_NQR_line_MHz": 0.463}, "Mn": {"Vzz_1e21_V_per_m2": 0.01}, "Se": {"Vzz_1e21_V_per_m2": -0.3, "asymmetry": 0.0}}}, "ground_state": {"method": "r²SCAN+rVV10", "program": "dft", "energy_above_hull_meV_per_atom": 98, "magnetic_order": "ferromagnetic", "kind_of_order_is_decided_in_this_method": false}, "notes_on_the_results": {"notes": ["At Hg, a coarser mesh of k-points changes the gradient by 6%.", "At Mn and Se, a coarser mesh of k-points may change the gradient by up to a quarter, or by 0.04 × 10²¹ V/m² where it is small.", "At Mn the asymmetry comes out as 0.00, and 55Mn's coupling and highest NQR line as 0.059 and 0.018 MHz. Only Vzz is given as a value, and it shows only that the gradient is near zero, since in a metal so small a one may be mostly the k-mesh's noise.", "The remaining notes are on the crystal's structure and ground state.", "The crystal's strongest bonds, judged by their lengths, formed layers before its relaxation, and now form a three-dimensional network.", "Another structure of this formula, one built by analogy with a form of ZnMnSe₂, in space group R3m, lies 59 meV per atom below the crystal.", "The magnetic order is undecided, since the lowest states are too close to rank with confidence."]}, "run_times": {"this_property": ["r²SCAN+rVV10 single point with electric field gradients (4 atoms, 12,250 k-points, spin-polarised): 74 s on 16 vCPUs (Intel Xeon).", "r²SCAN+rVV10 single point with electric field gradients on a coarser k-mesh as a check (4 atoms, 5,488 k-points, spin-polarised): 52 s on 16 vCPUs (Intel Xeon).", "Together these used 34 vCPU-minutes."]}}